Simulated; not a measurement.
{"formula": "Ba4Zn3Al", "space_group": "Pmm2", "property": "relaxed structure and formation energy", "method": {"name": "r²SCAN", "program": "dft", "known_error": "On alloys and other crystals with few anions or none in our tests, it missed measured formation enthalpies by 0.05 eV per atom and volumes by 1.5% on average. Its competing phases and elements may have used any of our builds. Put on one zero, their energies agreed within 0.13 meV per atom in nine of ten, but about one magnetic run in fifty ended in another state."}, "notes": ["A learned potential took the relaxation's first steps, and DFT finished it. No distortion of lower symmetry was looked for, except any that an order of spins or orbitals brings, so the crystal may be unstable against one.", "The hull is built from a list of measured and predicted phases of these elements, in the same method. Most of those were relaxed by a learned potential and then loosely by DFT, which in a few left the potential's cell as it was.", "The states at the Fermi level are averaged over about 0.1 eV.", "A label such as Ba1 counts that element's sites, in the structure's order.", "The formation energy is relative to bcc Ba, hcp Zn and fcc Al.", "Our list of phases has no other structure of this formula, so none was compared."], "values": {"formation_energy_eV_per_atom": -0.199, "energy_above_hull_meV_per_atom": 11, "cohesive_energy_eV_per_atom": 2.22, "band_gap_eV": 0.0, "states_at_fermi_level_per_eV_per_atom": 0.67, "unenhanced_sommerfeld_coefficient_mJ_per_K2_per_mol_of_atoms": 1.58, "density_g_per_cm3": 4.54, "volume_Å3_per_atom": 35.33, "magnetic_order": "none", "dimensions_of_bonding": 3, "is_polar": true, "nearest_neighbours_Å": {"Zn–Zn": 2.48, "Zn–Al": 2.5, "Ba–Zn": 3.39}, "neighbours": {"Ba1": "3 Zn (2 at 3.46 and 1 at 3.51 Å), 4 Al at 3.79 Å and 6 Ba (2 at 4.14 and 4 at 4.24 Å)", "Ba2": "7 Zn (1 at 3.39, 2 at 3.43 and 4 at 3.80 Å) and 6 Ba (2 at 4.07 and 4 at 4.16 Å)", "Ba3": "5 Zn (1 at 3.40 and 4 at 3.80 Å), 2 Al at 3.47 Å and 6 Ba (2 at 4.14 and 4 at 4.16 Å)", "Ba4": "6 Zn (2 at 3.40 and 4 at 3.78 Å), 1 Al at 3.54 Å and 6 Ba (2 at 4.07 and 4 at 4.24 Å)", "Zn1 and Zn3": "2 Zn at 2.48 Å (141° apart) and 7 Ba at 3.40 to 3.80 Å", "Zn2": "2 Al at 2.50 Å (138° apart) and 7 Ba (1 at 3.39, 2 at 3.46 and 4 at 3.80 Å)", "Al": "2 Zn at 2.50 Å (138° apart) and 7 Ba (2 at 3.47, 1 at 3.54 and 4 at 3.79 Å)"}, "lowest_mixture_of_other_formulas": [{"formula": "Ba2Zn3", "space_group": "Immm", "share_of_atoms": 0.438, "formation_energy_eV_per_atom": -0.215, "structure_is_from": "Alexandria"}, {"formula": "Ba2Zn", "space_group": "I4/mmm", "share_of_atoms": 0.338, "formation_energy_eV_per_atom": -0.149, "structure_is_from": "the Materials Project"}, {"formula": "Ba4Al5", "space_group": "P6_3/mmc", "share_of_atoms": 0.225, "formation_energy_eV_per_atom": -0.292, "structure_is_from": "the Materials Project"}], "energy_above_that_mixture_meV_per_atom": 11}, "structure": {"cell": {"a": 4.672, "b": 5.423, "c": 11.156}, "sites": [["Ba", "1a", 0, 0, 0], ["Ba", "1b", 0, 0.5, 0.4967], ["Ba", "1c", 0.5, 0, 0.3064], ["Ba", "1d", 0.5, 0.5, 0.7954], ["Zn", "1a", 0, 0, 0.6854], ["Zn", "1b", 0, 0.5, 0.1924], ["Zn", "1c", 0.5, 0, 0.6108], ["Al", "1d", 0.5, 0.5, 0.1124]], "relaxed_in": "r²SCAN", "before_relaxation": {"source": "a calculated one from the Alexandria database", "space_group": "Pmm2", "cell": {"a": 4.685, "b": 5.38, "c": 11.438}, "sites": [["Ba", "1a", 0, 0, 0], ["Ba", "1b", 0, 0.5, 0.4965], ["Ba", "1c", 0.5, 0, 0.2986], ["Ba", "1d", 0.5, 0.5, 0.7949], ["Zn", "1a", 0, 0, 0.6912], ["Zn", "1b", 0, 0.5, 0.1928], ["Zn", "1c", 0.5, 0, 0.6021], ["Al", "1d", 0.5, 0.5, 0.1055]]}}, "notes_on_the_results": {"notes": ["The relaxed crystal is itself among the listed phases, one from Alexandria.", "No lower state came from starting with parallel or opposed spins."]}, "run_times": {"relaxation_and_ground_state": ["The learned potential PET-MAD, first guess at the structure, which DFT may not use (8 atoms): 11 s on 4 vCPUs (AMD EPYC).", "r²SCAN single point, 9 runs (8 atoms): from 10 s (144 k-points, light settings) to 2.7 min (120 k-points, spin-polarised, light settings) on 4 vCPUs, summing to 6.9 min.", "r²SCAN single point, 2 runs (16 atoms, spin-polarised, light settings): 29 s (72 k-points) and 53 s (60 k-points) on 16 vCPUs (AMD EPYC).", "r²SCAN relaxation (8 atoms, 144 k-points, 5 steps): 15 s on 16 vCPUs (AMD EPYC).", "r²SCAN relaxation (8 atoms, 336 k-points, 5 steps): 1.7 min on 4 vCPUs (Intel Xeon Platinum 8488C).", "r²SCAN single point with band energies (8 atoms, 168 k-points, bands at 158 k-points): 39 s on 4 vCPUs (Intel Xeon 6975P-C).", "Together these used 63 vCPU-minutes."]}}